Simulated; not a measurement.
{"formula": "Hf3NbC4", "space_group": "R-3m", "property": "surface energy and work function", "of": {"face": "(0 1 -1 8)", "termination": "Hf3NbC4, with Hf3NbC4 at 2.30 Å beneath it as cut"}, "method": {"name": "r²SCAN on a slab", "program": "dft", "known_error": "In our r²SCAN tests, work functions were 0.2 eV too low on average and up to 0.7 (37 faces of 16 crystals), and five elements' mean surface energies within 21% of measurement; compounds' are untested."}, "notes": ["The surface stress is rough: in our test on one face of a metal, it went from 0.8 to 1.9 N/m with the mesh and the thickness.", "The cut breaks 23.7 Hf–Hf (3.25 to 3.27 Å), 14.2 Hf–C (2.30 to 2.32 Å), 9.5 Hf–Nb (3.23 Å), 4.7 Nb–C (2.27 Å) and 4.7 Nb–Nb (3.25 Å) bonds per nm², for the two new faces together.", "The slab is bare and stoichiometric. A learned potential (PET-OMat) chose its cut and starting positions, from which r²SCAN relaxed it. A reconstruction may have been missed, and no other thickness was tried.", "The values leave out spin–orbit coupling."], "structure": {"cell": {"a": 3.251, "c": 31.869}, "sites": [["Hf", "3a", 0, 0, 0], ["Hf", "6c", 0, 0, 0.2491], ["Nb", "3b", 0, 0, 0.5], ["C", "6c", 0, 0, 0.1267], ["C", "6c", 0, 0, 0.3756]], "relaxed_in": "r²SCAN", "starting_structure": "a calculated one, made by putting other elements into a structure from the Materials Project or the Crystallography Open Database and relaxing it with the learned potential PET-OMat", "slab": {"atoms": 40, "thickness_A": 11.5, "surface_cell": {"a": 3.25, "b": 13.01, "gamma": 90.0}}}, "values": {"surface_energy_J_per_m2": 1.72, "work_function_eV": 3.72, "tensile_surface_stress_averaged_over_directions_N_per_m": 3.1, "outer_atoms_move_out_from_slab_middle_A": {"C": 0.0, "Hf": -0.07, "Nb": -0.22}}, "ground_state": {"method": "r²SCAN", "program": "dft", "energy_above_hull_meV_per_atom": 5, "magnetic_order": "none"}, "run_times": {"this_property": ["The learned potential PET-OMat, first guess at the structure, which DFT may not use (8 atoms): 11 s on 4 vCPUs (Intel Xeon).", "The learned potential PET-OMat, screening and relaxations of candidate slabs, 3 runs (at most 112 atoms): from 17 s (1 face) to 2.0 min (14 faces) on 16 vCPUs, summing to 2.8 min.", "r²SCAN relaxation in a fixed cell (40 atoms, 36 k-points, cell with vacuum, 6 steps): 5 s on one H100 GPU.", "r²SCAN single point, 2 runs: 38 s (8 atoms, 2,465 k-points) and 48 s (40 atoms, 85 k-points, cell with vacuum) on 16 vCPUs (AMD EPYC).", "r²SCAN relaxation in a fixed cell, 3 runs (cell with vacuum): from 20 s (16 atoms, 84 k-points, 5 steps) to 69 s (64 atoms, 24 k-points, 6 steps) on 16 vCPUs (AMD EPYC), summing to 2.0 min.", "r²SCAN single point, 6 runs: from 13 s (16 atoms, 170 k-points, cell with vacuum) to 3.1 min (64 atoms, 54 k-points, cell with vacuum) on 16 vCPUs, summing to 6.9 min.", "Together these used 3.5 vCPU-hours and 5 s of an H100.", "These runs were for 4 cuts of its faces together."]}}